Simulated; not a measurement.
{"formula": "Rb3(SeO4)F", "space_group": "P-43m", "property": "spin–orbit splittings at the band edges", "method": {"name": "r²SCAN with spin–orbit coupling", "program": "dft", "known_error": "In our tests on 11 semiconductors with no atom heavier than tellurium, r²SCAN's split-off energies were typically 5% under the measured ones (in Carrier and Wei, arXiv:cond-mat/0403409), while its gaps are usually too narrow, and its spin splittings have had only one test against measurement (Sakano et al., arXiv:1205.3005)."}, "notes": ["The bands, and so the gap, were made self-consistent with spin–orbit coupling, with no atom moved.", "The remaining notes are on the crystal's structure and ground state.", "The gap in r²SCAN is typically 20 to 30% too narrow, by our tests."], "structure": {"cell": {"a": 5.76}, "sites": [["Rb", "3c", 0, 0.5, 0.5], ["Se", "1a", 0, 0, 0], ["O", "4e", 0.1653, 0.1653, 0.1653], ["F", "1b", 0.5, 0.5, 0.5]], "relaxed_in": "r²SCAN", "starting_structure": "a calculated one, made by putting other elements into a structure from the Materials Project or the Crystallography Open Database and relaxing it with the learned potential PET-OMat"}, "values": {"r²SCAN_gap_without_the_coupling_eV": 4.82, "r²SCAN_gap_with_the_coupling_eV": 4.82, "valence_top_at": "Γ", "conduction_bottom_at": "Γ", "valence_split_off_energy_eV": 0.003, "valence_spin_splitting_meV": 0, "conduction_spin_splitting_meV": 0, "conduction_spin_splitting_coefficient_α_eV_Å": "under 0.05"}, "ground_state": {"method": "r²SCAN", "program": "dft", "energy_above_hull_meV_per_atom": 22, "magnetic_order": "none"}, "notes_on_the_results": {"notes": ["Without the coupling, the valence edge at Γ is a threefold level. The coupling splits it by under 3.0 meV.", "Without the coupling, the conduction edge isn't a threefold level that lies clear of the other bands, so it gets no split-off energy.", "Spins at the valence edge: the band's two branches lie within 1 meV of each other. At Γ the level is fourfold, or nearly, so no one linear coefficient describes it.", "Spins at the conduction edge: the band's two branches lie within 1 meV of each other. Near Γ they have no splitting that is linear in k, or one with a coefficient under 0.05 eV Å."]}, "run_times": {"this_property": ["r²SCAN+SOC single point with band energies (9 atoms, 54 k-points, with a search for the band edges over many further k-points): 14 s on 16 vCPUs (Intel Xeon)."]}}